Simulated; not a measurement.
{"formula": "ZrFe2Al5", "space_group": "Cmme", "property": "magnetic ground state among collinear orders", "method": {"name": "r²SCAN", "program": "dft", "known_error": "On metals of V to Ni other than oxides and halides in our tests, it told rightly whether a magnet has a net moment or is an antiferromagnet in 82 of 96, made strong magnets' net moments 14% too large on average, and gave moments to 13 of 22 that have no magnetic order. Its competing phases and elements may have used any of our builds. Put on one zero, their energies agreed within 0.13 meV per atom in nine of ten, but about one magnetic run in fifty ended in another state."}, "notes": ["The moments are spins alone, and a site's is that within a sphere whose radius is about 0.4 of its atom's shortest bond.", "A label such as Al3 counts that element's sites, in the structure's order.", "r²SCAN puts the magnetic metals Cr, Fe and Co too low in energy beside many of their compounds, so one that has been made can seem unstable, most of all where that element is among its competing phases.", "Plain r²SCAN's moments in the antiferromagnetic metals that we tested were about right where the measured ones are large, but 1 to 2 μB too high where those are about 2 μB or less. Plain r²SCAN also gives moments, small or large, to many metals that have no magnetic order."], "caution": "Some of these results are doubtful; see the notes after them.", "structure": {"cell": {"a": 5.579, "b": 15.22, "c": 5.618}, "sites": [["Zr", "4g", 0, 0.25, 0.2453], ["Fe", "8m", 0, 0.0073, 0.2707], ["Al", "4g", 0, 0.25, 0.7487], ["Al", "8j", 0.25, 0.1031, 0], ["Al", "8k", 0.25, 0.1125, 0.5]], "relaxed_in": "r²SCAN", "starting_structure": "a calculated one from the Alexandria database"}, "values": {"magnetic_order": "antiferromagnetic", "kind_of_order_is_decided_in_this_method": false, "net_moment_μB_per_formula_unit": 0.0, "site_moments_μB": {"Fe": [2.32, -2.32], "Al3": [0.04, -0.04]}, "list_of_orders": [{"order": "parallel spins", "energy_meV_per_magnetic_atom": 0}, {"order": "spins opposed in none of the Fe–Fe pairs at 2.80 Å, none at 3.95 Å and all at 7.48 Å", "energy_meV_per_magnetic_atom": 5.6}, {"order": "the ground state's order (spins opposed in 1/4 of the Fe–Fe pairs at 2.80 Å, half at 3.95 Å and none at 7.48 Å)", "energy_meV_per_magnetic_atom": 37}, {"order": "spins opposed in half of the Fe–Fe pairs at 2.80 Å, half at 3.95 Å and all at 7.48 Å", "energy_meV_per_magnetic_atom": 50}, {"order": "spins opposed in all of the Fe–Fe pairs at 2.80 Å, none at 3.95 Å and none at 7.48 Å", "energy_meV_per_magnetic_atom": 93}]}, "ground_state": {"method": "r²SCAN", "program": "dft", "energy_above_hull_meV_per_atom": 67}, "notes_on_the_results": {"notes": ["By their coarse meshes of k-points, the list's energies can be several meV off.", "The crystal's relaxation began in space group I4/mmm with 8 atoms in the primitive cell, and didn't keep that symmetry.", "The magnetic order is undecided, since the lowest states are too close to rank with confidence. One of them has a net moment of 4.5 μB per formula unit, and the values are for another. Spins are parallel out to 2.80 Å, and opposed in all of the Fe–Fe pairs at 3.05 Å and in none at 3.80 Å. The spins form (001) layers 2.6 to 3.0 Å apart, two up and two down. In the usual tetragonal axes of the undistorted crystal, they are (110) layers.", "This is the lowest state found from 11 collinear starts. The list's distances and energies, per Fe, are from rougher runs with fewer k-points, on the structure relaxed from parallel spins. With the two compared states relaxed and with the full k-points, this state lies 3.8 meV per Fe below parallel spins. The list leaves out further states, from +51 up.", "This order ends lower than in the list, after a relaxation that shifts atoms by up to 0.12 Å."]}}